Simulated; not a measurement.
{"formula": "Ag2SnSeS2", "space_group": "Cmc2_1", "property": "piezoelectric response", "method": {"name": "r²SCAN+rVV10, from the Berry phases and stresses of strained cells, the Born charges and the vibrations at Γ, at 0 K, with the response to a field in r²SCAN", "program": "dft", "known_error": "In our tests of r²SCAN on three crystals like wurtzite, d₃₃ was 2 to 20% from the measured one, and a soft crystal's coefficients, or those whose electrons' and atoms' parts largely cancel, can be much further off."}, "notes": ["The coefficients are the independent ones of one domain, in Voigt's notation, with x along a and y in the plane of a and b. e is for a held strain, and d for a free crystal.", "The values leave out spin–orbit coupling.", "The remaining notes are on the crystal's structure and ground state.", "r²SCAN+rVV10 puts Cu's and Ag's filled d levels too high, so such a compound's gap is typically 0.6 to 1.1 eV too narrow, and can close."], "caution": "Some of these results are doubtful; see the notes after them.", "values": {"largest_longitudinal_e_C_per_m2": null, "largest_longitudinal_d_pC_per_N": null, "largest_shear_d_pC_per_N": null, "size_of_hydrostatic_d_pC_per_N": null, "largest_longitudinal_g_mV_m_per_N": null, "largest_thickness_coupling_k2_percent": null, "largest_shear_thickness_coupling_k2_percent": null, "largest_clamped_film_e31f_C_per_m2": null, "largest_harvesting_figure_GPa": null, "e_C_per_m2": null, "d_pC_per_N": null}, "structure": {"cell": {"a": 12.282, "b": 7.174, "c": 6.843}, "sites": [["Ag", "8b", 0.1741, 0.1448, 0], ["Sn", "4a", 0, 0.3286, 0.4623], ["Se", "4a", 0, 0.3274, 0.845], ["S", "8b", 0.164, 0.1797, 0.3644]], "relaxed_in": "r²SCAN+rVV10", "starting_structure": "a calculated one from the Alexandria database"}, "ground_state": {"method": "r²SCAN+rVV10", "program": "dft", "energy_above_hull_meV_per_atom": 40, "magnetic_order": "none"}, "notes_on_the_results": {"notes": ["The numbers that follow are only as calculated, and are too unsure to count as results. The response to a field didn't converge with the k-points. The DFT code puts the error of ε∞ at 0.62.", "Piezoelectric stress coefficients, with x along a and y in the plane of a and b: e₁₅ = −0.14, e₂₄ = −0.19, e₃₁ = −0.25, e₃₂ = −0.33 and e₃₃ = 0.20 C/m². Strain coefficients, for a free crystal, as calculated but too unsure to count: d₁₅ = −13.5, d₂₄ = −21.2, d₃₁ = −4.6, d₃₂ = −8.7 and d₃₃ = 10.0 pC/N.", "Elastic constants, with the atoms free and no field: C₁₁ = 66.1, C₁₂ = 46.0, C₁₃ = 44.9, C₂₂ = 66.4, C₂₃ = 45.7, C₃₃ = 80.0, C₄₄ = 8.7, C₅₅ = 10.4 and C₆₆ = 9.2 GPa.", "The longitudinal e is largest in size along (x, y, z) = (0.00, 0.86, 0.51), at −0.24 C/m². Of that, +0.30 comes from the electrons with the atoms held, and −0.54 from the atoms' shifts.", "A plate's most nearly longitudinal thickness vibration has a coupling k² of up to 0.8%, with the plate's normal along (x, y, z) = (0.00, 0.87, 0.50). Along it, the static permittivity with the cell held is 11.6, and the stiffness against stretching is 66 GPa. A shear thickness vibration's k² is up to 4.3%, with the normal along (x, y, z) = (0.00, 0.51, 0.86).", "In a film that its substrate holds in the plane, the transverse coefficient e₃₁,f, which is the charge on its faces for a stretch in the plane, is up to 0.44 C/m² in size, with the film's normal along c. The harvesting figure e₃₁,f²/ε is up to 1.7 GPa, with the normal along c, where the film's relative permittivity is 13.2.", "In size, the largest longitudinal d is 10.0 pC/N, along c. The largest voltage coefficient g of a plate with electrodes on its faces, which is d over the free crystal's permittivity, both along its normal, is 92.8 mV m/N, along (x, y, z) = (0.00, 0.87, 0.48). The largest shear coefficient of any cut is 21.2 pC/N in size, with the field along b, and the shear in a plane that contains the field. The hydrostatic coefficient, which is the polarisation that an equal pressure on all sides gives, is 3.3 pC/N in size. For a field along the polar axis, in whichever sense gives the larger result, the least of the three principal strain coefficients is −8.7 pC/N."]}, "run_times": {"this_property": ["r²SCAN+rVV10 finite-difference Γ-point phonons with their ground state (12 atoms, 128 k-points): 5.4 min on 16 vCPUs (AMD EPYC).", "r²SCAN DFPT permittivity and Born charges with their ground state (12 atoms, 128 k-points, 1,024-point k-mesh for the field's response in a reduced basis): 4.3 min on 16 vCPUs (AMD EPYC).", "r²SCAN DFPT permittivity and Born charges with their ground state (12 atoms, 576 k-points, 3,072-point k-mesh for the field's response in a reduced basis): 48 min on 32 vCPUs (AMD EPYC).", "r²SCAN+rVV10 single point with Berry-phase polarisation, 7 runs (12 atoms, 7×7×7 k-mesh): 58 s to 2.6 min each on 16 vCPUs (AMD EPYC), summing to 9.8 min.", "Together these used 31 vCPU-hours."]}}